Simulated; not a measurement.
{"formula": "GaN", "space_group": "P6_3mc", "property": "point defect", "of": {"defect": "Na on Ga's site"}, "method": {"name": "DD-RSH-CAM supercell at one k-point, with the atoms relaxed from where r²SCAN left them after a search in PBEsol, and corrected for its size, with r²SCAN's changes of energy in a larger supercell of 140 atoms", "program": "VASP 6.6.1, with our DFT code for the band gap and the permittivities, and pydefect 0.10.1 for the correction", "known_error": "This sort of defect wasn't checked systematically, but donors' levels deeper than 0.1 eV were 0.4 eV from measured ones on average, and anion vacancies' 0.2 eV; those tests had no larger supercell and no relaxation in the hybrid. This method failed a later check on impurities of many sorts, though it would have passed without the cases in Ge. It missed 6 of 24 measured levels, and we allowed at most a fifth. With each missed one put at a band edge, it was off by 19% of the gap on average, and a guess of mid-gap by 28%. That leaves out 82 more, which it hadn't settled or hadn't been run for. Of the 17 in hosts other than Ge it missed 3, and was off by 14%, against that guess's 25%."}, "notes": ["Charges from +2 to −2 were calculated, in a supercell of 72 atoms whose images lie 9.5 Å apart. There, at one mean-value k-point, away from Γ, VASP relaxed 24 defect structures with PBEsol, and then, with r²SCAN, the best at each charge that the defect held. A relaxation stops, often at its first step in the second functional, once it is predicted to gain under 4 meV more in the first or 8 meV in the second, and that gain is counted. One that runs out of steps may have up to 50 meV left. The size correction (after Kumagai and Oba) uses a static permittivity of 9.6 to 10.6 by axis.", "Each charge's spin was chosen at a k-point that splits degenerate levels, and in PBEsol unless another came close there, so a higher one may be the true one. Only the nearest neighbours are listed, so longer bonds may be left out.", "The remaining notes are on the crystal's structure and ground state.", "The gap in r²SCAN is typically 20 to 30% too narrow, by our tests."], "caution": "Some of these results are doubtful; see the notes after them.", "values": {"host_band_gap_eV": 3.63, "stable_charges": [1, 0, -1, -2], "transition_levels": [{"charges": "+1/0", "above_valence_band_eV": 1.14, "below_conduction_band_eV": 2.49}, {"charges": "0/-1", "above_valence_band_eV": 1.43, "below_conduction_band_eV": 2.2}, {"charges": "-1/-2", "above_valence_band_eV": 1.79, "below_conduction_band_eV": 1.84}], "capture_of_a_carrier": {"charge_before": -1, "captures": "electron", "zero_phonon_line_eV": 1.84, "relaxation_energy_eV": 0.62, "mean_phonon_energy_meV": 58, "huang_rhys_factor": 10.8, "classical_barrier_to_nonradiative_capture_eV": 0.59, "emission_peak_if_radiative_eV": 1.21, "emission_width_at_300_K_eV": 0.5}}, "structure": {"cell": {"a": 3.183, "c": 5.183}, "sites": [["Ga", "2b", "1/3", "2/3", 0], ["N", "2b", "1/3", "2/3", 0.3768]], "relaxed_in": "r²SCAN", "starting_structure": "a calculated one from the Materials Project"}, "ground_state": {"method": "r²SCAN", "program": "our DFT code", "energy_above_hull_meV_per_atom": 0, "magnetic_order": "none"}, "notes_on_the_results": {"notes": ["VASP then relaxed the perfect cell and six of the defect's structures in DD-RSH-CAM, on the same lattice. The perfect cell's atoms hardly moved. The valence-band top is the perfect cell's highest level, moved by r²SCAN's step from its k-point to the true top, and the gap of 3.6 eV is DD-RSH-CAM's by our DFT code. DD-RSH-CAM's share of exact exchange falls from 100% at short range to 18% at long range, which is the inverse of the crystal's electronic permittivity, and is half way between at 0.3 Å.", "With r²SCAN, VASP also relaxed the states that are stable or nearly so in a larger supercell, of 140 atoms whose images lie 12.2 Å apart, and corrected them likewise. That changed their energies by +0.15 eV at +1, +0.27 eV at 0, +0.15 eV at −1 and −0.21 eV at −2. DD-RSH-CAM wasn't run in that cell, and its energies at those charges are given the same changes. A still larger cell might move a level by up to as much again, either way.", "As the Fermi level rises through the gap, the defect's charge goes from +1 to 0, then −1, then −2. (+1/0) lies 1.14 eV above the valence-band top and 2.49 eV below the conduction-band bottom. (0/−1) lies 1.43 eV above the valence-band top and 2.20 eV below the conduction-band bottom. (−1/−2) lies 1.79 eV above the valence-band top and 1.84 eV below the conduction-band bottom.", "Counting from the valence-band top, the study from r²SCAN's energies, in HSE06's gap of 3.2 eV, has (+1/0) at 0.63 eV; (0/−1) unsettled at 0.93 eV; (−1/−2) at 1.48 eV. That puts (+1/0) 2.56 eV and (−1/−2) 1.71 eV below HSE06's conduction-band bottom. That study's energy at a charge of −1 isn't plain r²SCAN's, whose self-interaction tends to spread a carrier. The trapped hole's energy is taken from its orbital, as calculated in the same structure without that carrier. Not all of that study's levels are settled.", "At a charge of −2, it has 4 N at 2.16 to 2.20 Å, where Ga had 4 N at 1.95 Å. At a charge of −1, with one unpaired electron and 65% of the atoms' spin on one N, it has 4 N at 2.17 to 2.22 Å, where Ga had 4 N at 1.95 Å. At a charge of 0, with two unpaired electrons and 65% of the atoms' spin on two N, it has 4 N at 2.19 to 2.23 Å, where Ga had 4 N at 1.95 Å. At a charge of +1, with three unpaired electrons and 76% of the atoms' spin on four N, it has 4 N at 2.20 to 2.27 Å, where Ga had 4 N at 1.95 Å.", "At a charge of +2 it can rearrange, but the best such structure that was found misses being stable by 0.69 eV where it comes nearest: it has 4 N at 2.11 to 2.28 Å, where Ga had 4 N at 1.95 Å, and lies 0.5 Å off the site, and 2 N atoms have moved 1.1 Å off their sites, and two N have formed a bond of 1.24 Å.", "The defect's own relaxation in DD-RSH-CAM gained 0.10 eV at +2, 0.04 eV at +1, 0.12 eV at 0, 0.03 eV at −1 and 0.01 eV at −2. With self-interaction taken out, the study in r²SCAN traps a hole 1.48 eV from the valence-band top, at a charge of −1. Methods can differ by half an eV or more on such a carrier, even on one structure.", "At a charge of −1 the defect can capture an electron from the conduction-band bottom, which frees 1.84 eV. The atoms then move, by 1.7 amu^½ Å in mass-weighted distance, and give 0.62 eV to phonons, so the emission peaks at 1.21 eV. Of that relaxation, 0.15 eV is the correction for the cell's size, mostly for the ions' polarisation beyond it. The motion and its forces are only those within the cell. By the forces that set off that motion, the phonons' mean energy is 58 meV, and so the Huang–Rhys factor is 11. That makes the band 0.45 eV wide at half its height in the cold, and 0.50 eV at 300 K. The two states' parabolas cross 0.59 eV up, which is the classical barrier to capture without light. Any error in DD-RSH-CAM's gap passes into these energies. Stiff modes rule the phonons' mean energy, so the Huang–Rhys factor is a lower bound. This hybrid's light wasn't checked against measurement.", "The functionals r²SCAN, HSE06 and DD-RSH-CAM agree that this defect can turn positive (a donor level) or negative (an acceptor level), and that it is stable at a charge of +1, 0, −1 and −2. A level counts here however deep it is, and needn't dope the crystal. Further charges may be stable in r²SCAN. Of the levels that can be compared, (+1/0) differs most: HSE06 and DD-RSH-CAM put it 19% and 31% of the way up their gaps, and differ by 12% of the gap. Levels that aren't settled in r²SCAN are left out of this comparison, and the functionals may differ more on those. These results aren't independent: each hybrid starts from r²SCAN's structures and spins and tries no other charge, and r²SCAN takes HSE06's band edges.", "Across a series of dopants on Ga's site in this crystal, r²SCAN, HSE06 and DD-RSH-CAM mostly agree on the trend of the levels that all three give as values. Among 13 dopants, 24 pairs of those levels have the same charges and lie at least 5% of the gap apart in some functional, and all three put 23 of these pairs in the same order. That leaves out any level that one of them doesn't settle, on which they may agree less. On whether a dopant can turn positive, negative, both or neither anywhere in the gap, they agree for 11 of the 13 whose stable charges all three give."]}, "run_times": {"this_property": ["Our DFT code, r²SCAN DFPT permittivity and Born charges with their ground state (4 atoms, 486 k-points, further k-points of its own for the field's response): 12 s on 4 vCPUs (Intel Xeon).", "Our DFT code, RPA@r²SCAN dielectric matrix at one q-point with its ground state (4 atoms, 18 k-points, 408 empty bands, 150 eV screening cutoff): 4 s on 4 vCPUs (AMD EPYC).", "Our DFT code, DD-RSH-CAM single point (4 atoms, 245 k-points): 9 s on 16 vCPUs (AMD EPYC).", "Our DFT code, r²SCAN single point (4 atoms, 245 k-points): 5 s on 4 vCPUs (AMD EPYC).", "Our DFT code, HSE06 single point (4 atoms, 245 k-points): 9 s on 16 vCPUs (AMD EPYC).", "Our DFT code, r²SCAN single point with band energies (4 atoms, 486 k-points, bands at 4 k-points): 3 s on 4 vCPUs (AMD EPYC).", "Our DFT code, r²SCAN DFPT Γ-point phonons, permittivity and Born charges with their ground state (4 atoms, 486 k-points, further k-points of its own for the field's response): 17 s on 4 vCPUs (AMD EPYC).", "pydefect, finite-size charge corrections, 38 runs: 1 to 4 s each on 4 vCPUs (AMD EPYC), summing to 82 s.", "Its runs, timed or not, include those on the perfect crystal, and the semilocal search for the defect's structures."]}}